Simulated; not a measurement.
{"material": "amorphous Sb₃₄Ge₃₁Te₃₅", "nominal_atomic_percent": {"Ge": 31.0, "Sb": 34.0, "Te": 35.0}, "how_its_cells_were_made": "A learned potential (a NEP) cooled 6 melts of about 100 atoms (starting temperature 1200 K) at 0.7 K/ps, under 0.3 GPa, and another, PET-MAD, annealed them. VASP, in r²SCAN+rVV10 without spin, then relaxed each glass's atoms and volume at 0 K. The melts were cooled under a load, which was chosen to bring six trial glasses near their measured densities. So fast a quench leaves more disorder than a real glass has, and the composition may really crystallise or unmix.", "cell": "Number 5 of 6. One cell's values scatter about the glass's.", "atoms_in_the_cell": {"Ge": 31, "Sb": 34, "Te": 35}, "structure": {"method": "A learned potential's quench, last relaxed in r²SCAN+rVV10 by our DFT code.", "cubic_cell_side_angstrom": 14.624, "positions_angstrom": {"Ge": [[4.7, 4.15, 1.6], [10.29, 7.46, 7.04], [11.17, 13.21, 6.62], [2.37, 0.67, 11.8], [7.31, 14.45, 4.17], [12.48, 13.94, 8.58], [12.0, 3.77, 4.95], [13.81, 14.1, 13.87], [7.07, 3.46, 1.99], [10.05, 11.07, 6.98], [7.52, 12.4, 9.72], [14.57, 0.13, 11.54], [14.48, 6.32, 2.1], [5.39, 9.46, 11.8], [5.64, 10.77, 9.48], [3.78, 6.39, 2.26], [10.13, 6.7, 2.7], [14.33, 2.76, 1.93], [14.29, 8.16, 12.72], [6.5, 13.02, 6.04], [0.56, 7.92, 8.55], [6.91, 7.02, 14.5], [14.43, 10.69, 12.02], [4.99, 2.65, 5.2], [8.94, 8.4, 8.96], [12.34, 5.78, 3.44], [0.62, 0.71, 0.85], [4.24, 1.13, 7.01], [7.43, 14.14, 7.99], [12.06, 5.66, 10.13], [8.37, 6.77, 10.77]], "Sb": [[3.26, 11.67, 8.38], [12.78, 13.38, 4.52], [12.62, 1.94, 10.99], [6.8, 13.63, 12.04], [3.65, 8.67, 0.81], [0.06, 0.59, 5.7], [11.92, 9.29, 6.08], [8.18, 1.66, 12.01], [0.18, 11.5, 1.96], [8.07, 8.62, 12.68], [7.64, 2.56, 4.5], [3.89, 13.28, 5.93], [9.75, 10.88, 9.68], [7.77, 10.64, 5.53], [13.38, 9.93, 8.45], [9.48, 2.86, 9.74], [6.65, 4.04, 12.6], [4.52, 6.85, 13.2], [10.06, 4.88, 11.7], [7.18, 11.7, 0.94], [10.86, 9.15, 13.72], [7.35, 3.95, 8.18], [0.02, 3.2, 4.59], [6.03, 5.56, 10.24], [1.49, 6.99, 10.98], [3.95, 4.0, 13.67], [1.98, 2.07, 8.09], [9.94, 0.02, 0.98], [5.95, 1.51, 9.03], [1.14, 9.13, 4.79], [2.43, 4.93, 8.03], [8.75, 5.21, 0.74], [7.19, 1.22, 0.42], [11.83, 3.68, 1.62]], "Te": [[9.52, 0.61, 6.91], [0.76, 4.56, 0.36], [10.97, 1.6, 3.39], [0.26, 13.23, 9.44], [0.6, 8.43, 0.68], [3.48, 2.37, 3.07], [9.08, 12.52, 13.55], [8.77, 6.8, 5.02], [3.0, 2.94, 10.65], [11.92, 1.62, 13.77], [12.26, 6.7, 13.79], [0.02, 11.69, 6.11], [12.36, 12.42, 0.67], [3.07, 0.78, 14.32], [5.61, 14.06, 2.13], [1.26, 11.97, 14.0], [9.27, 12.92, 3.27], [6.61, 9.0, 7.68], [12.95, 1.78, 7.73], [6.48, 8.8, 1.9], [5.58, 7.04, 3.99], [14.61, 5.91, 6.95], [11.97, 8.26, 10.4], [10.39, 9.23, 1.9], [11.19, 5.11, 7.67], [11.11, 14.1, 10.76], [1.8, 6.18, 3.91], [4.01, 13.66, 10.53], [5.02, 11.36, 13.7], [14.33, 4.54, 10.7], [2.28, 9.85, 11.16], [3.12, 10.47, 3.41], [4.68, 5.05, 6.26], [1.4, 13.94, 2.9], [2.71, 8.77, 7.14]]}}, "density": {"method": "The volume that VASP's r²SCAN+rVV10 gave after the learned potential's quench.", "known_error": "It was about 4% under the measured density in 32 chalcogenide glasses and films.", "g_per_cm3": 5.76}, "thermal_conductivity": {"method": "Calculated by the harmonic theory of Allen and Feldman, in r²SCAN+rVV10 without spin, by our plane-wave PAW DFT code. That relaxed the cell's atoms again at its volume, to 0.003 eV/Å, and found its force constants by perturbation theory, at 300 eV and Γ. They were interpolated to 4×4×4 wavevectors. The long-ranged forces of the Born charges are left out in this cell, where the filled and empty levels at that k-point, which may be a defect's, lie within 0.5 eV, and the levels there are smeared by 0.05 eV. A mode's diffusivity sums its couplings to the others by the heat flux, and we gave that sum's delta function a Gaussian's standard deviation of 0.32 meV, which is four spacings of the lower half of the modes. The modes have Bose–Einstein statistics, and the structure is frozen at every temperature. Anharmonicity, the long free paths of sound waves, any electrons' heat and a film's interfaces are left out.", "known_error": "It usually reads low, and it failed its check on changes. For about 35 chalcogenide glasses and films at room temperature, it gave a median of about 0.75 of the measured value, and 0.6 to 1.15 for eight in ten. Most bulk selenides read about 0.7, as did Ge₂Sb₂Te₅, the best-measured film, while one laboratory's films and two Te-rich glasses mostly read high. It followed the changes among bulk Ge–Ga–Se glasses, but among like tellurides it did worse than assuming none. Other temperatures are unchecked, and many such glasses soften or crystallise below 600 K.", "at_300_k_w_per_m_k": 0.166, "along_x_y_and_z_at_300_k_w_per_m_k": [0.159, 0.168, 0.172], "by_temperature_w_per_m_k": {"100 K": 0.155, "150 K": 0.162, "200 K": 0.164, "250 K": 0.166, "300 K": 0.166, "400 K": 0.167, "500 K": 0.167, "600 K": 0.167}}, "run_times": ["r²SCAN+rVV10 relaxation, perturbation theory and Allen–Feldman sums in our DFT code (100 atoms): 1,042 s on 16 vCPUs (AMD EPYC)."]}